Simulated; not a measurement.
{"formula": "Tl2ReBr6", "space_group": "Fm-3m", "property": "electric field gradients and quadrupole couplings", "method": {"name": "r²SCAN+rVV10", "program": "dft", "known_error": "In our tests on 74 crystals, none a known magnet or with a U, 83 quadrupole couplings lay typically 10% from the measured ones, but small ones can be far off, and in four salts with nearly degenerate d orbitals Fe's Mössbauer splittings were mostly 1.6 to 3 times too large."}, "notes": ["The gradients are for atoms at rest. Vzz is the tensor's principal value of largest size. A coupling is the size of eQVzz/h, for the isotope's tabulated quadrupole moment Q (Stone, IAEA, INDC(NDS)-0833, 2021).", "Spin–orbit coupling is left out, which can move the gradients at and beside Tl and Re. In our tests it moved some heavy elements' by next to nothing, and Bi's in Bi₂Se₃ by over half.", "We haven't compared a gradient at Tl with measurement, so the known error doesn't cover it.", "The gradients are those of the magnetic state, whose order, uneven filling of the orbitals or slight distortion can give a site a gradient or an asymmetry that the structure's symmetry forbids. Where it makes a site's atoms differ, the largest is given. An NQR line leaves out the hyperfine field of that order, which would split it.", "The remaining notes are on the crystal's structure and ground state.", "Without a U, the gap in r²SCAN+rVV10 of a compound with moments on an open d shell can be several times too narrow.", "The magnetic orders were compared without spin–orbit coupling, which is strong on Re, and can change which is lowest.", "r²SCAN+rVV10 can choose the wrong magnetic order, or give one to a crystal that really has none."], "caution": "The crystal's structure or ground state is in some doubt; see the notes after the results.", "values": {"sites": {"Tl": {"Vzz_1e21_V_per_m2": 0.005, "asymmetry": 0.0}, "Re": {"Vzz_1e21_V_per_m2": null}, "Br": {"Vzz_1e21_V_per_m2": 28.1, "asymmetry": 0.0, "Vzz_axis": "along ⟨100⟩ (towards a neighbouring Re)", "isotope": "79Br", "quadrupole_coupling_size_MHz": 210, "highest_NQR_line_MHz": 105}}}, "structure": {"cell": {"a": 10.238}, "sites": [["Tl", "8c", 0.25, 0.25, 0.25], ["Re", "4a", 0, 0, 0], ["Br", "24e", 0.2447, 0, 0]], "relaxed_in": "r²SCAN+rVV10", "starting_structure": "a calculated one, made by putting other elements into a structure from the Materials Project or the Crystallography Open Database and relaxing it with the learned potential PET-OMat"}, "ground_state": {"method": "r²SCAN+rVV10", "program": "dft", "energy_above_hull_meV_per_atom": 0, "magnetic_order": "antiferromagnetic"}, "notes_on_the_results": {"notes": ["In 10²¹ V/m², Vzz comes out as −0.24 (asymmetry 0.00) at Re. That isn't given as a value, since this run lacks the harder PAW data that we use for that element.", "Among the atoms of Br, Vzz lies along 3 different directions.", "By Löwdin's projections, Br's p orbital along the axis of Vzz holds 1.61 electrons, and the two across it 1.84 each on average. These counts move charge from anions to cations, so they compare only between sites with like neighbours, and to about 0.03 electron. In our tests such counts followed large changes of a gradient, but not always those of about 10%.", "The remaining notes are on the crystal's structure and ground state.", "In its magnetic order, a distortion strains the crystal by up to 0.3%, which is averaged out in the structure that is given."]}, "run_times": {"this_property": ["r²SCAN+rVV10 single point with electric field gradients (18 atoms, 108 k-points, spin-polarised): 15 s on 16 vCPUs (AMD EPYC).", "r²SCAN+rVV10 single point (18 atoms, 108 k-points, spin-polarised): 41 s on 16 vCPUs (Intel Xeon).", "Together these used 15 vCPU-minutes."]}}